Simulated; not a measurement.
{"formula": "Mg3Ir2PdIn3", "space_group": "P-62m", "property": "relaxed structure and formation energy", "method": {"name": "r²SCAN", "program": "our DFT code", "known_error": "On alloys and other crystals with few anions or none in our tests, it missed measured formation enthalpies by 0.05 eV per atom and volumes by 1.5% on average. Its competing phases and elements may have used any of our builds. Put on one zero, their energies agreed within 0.13 meV per atom in nine of ten, but about one magnetic run in fifty ended in another state."}, "notes": ["A learned potential took the relaxation's first steps, and DFT finished it. No distortion of lower symmetry was looked for, except any that an order of spins or orbitals brings, so the crystal may be unstable against one.", "The values with spin–orbit coupling rest on a further run, with no atom moved. All the others leave it out. In our tests on six compounds, our DFT code and VASP differed by 0.01 eV per atom on average in the coupling's effect on the formation energy.", "The hull is built from a list of measured and predicted phases of these elements, in the same method. Most of those were relaxed by a learned potential and then loosely by DFT, which in a few left the potential's cell as it was.", "In our tests the cohesive energies of 22 transition metals missed by 0.4 eV per atom on average, and a compound carries its elements' errors in proportion.", "The states at the Fermi level are averaged over about 0.1 eV.", "Our list of phases has no other structure of this formula, so none was compared."], "structure": {"cell": {"a": 7.685, "c": 3.162}, "sites": [["Mg", "3f", 0.3858, 0, 0], ["Ir", "2d", "1/3", "2/3", 0.5], ["Pd", "1a", 0, 0, 0], ["In", "3g", 0.7087, 0, 0.5]], "relaxed_in": "r²SCAN", "before_relaxation": {"source": "a calculated one from the Alexandria database", "space_group": "P-62m", "cell": {"a": 7.761, "c": 3.178}, "sites": [["Mg", "3f", 0.3846, 0, 0], ["Ir", "2d", "1/3", "2/3", 0.5], ["Pd", "1a", 0, 0, 0], ["In", "3g", 0.7077, 0, 0.5]]}}, "values": {"formation_energy_eV_per_atom": -0.382, "energy_above_hull_meV_per_atom": 79, "cohesive_energy_eV_per_atom": 3.79, "band_gap_eV": 0.0, "states_at_fermi_level_per_eV_per_atom": 0.36, "unenhanced_sommerfeld_coefficient_mJ_per_K2_per_mol_of_atoms": 0.85, "density_g_per_cm3": 9.33, "volume_Å3_per_atom": 17.97, "magnetic_order": "none", "formation_energy_with_spin_orbit_eV_per_atom": -0.372, "band_gap_with_spin_orbit_eV": 0.0, "states_at_fermi_level_with_spin_orbit_per_eV_per_atom": 0.38, "dimensions_of_bonding": 3, "is_polar": false, "nearest_neighbours_Å": {"Ir–In": 2.74, "Pd–In": 2.74, "Mg–Ir": 2.86}, "neighbours": {"Mg": "4 Ir at 2.86 Å, 6 In (2 at 2.94 and 4 at 3.11 Å), 1 Pd at 2.96 Å and 2 Mg at 3.16 Å", "Ir": "3 In at 2.74 Å, 6 Mg at 2.86 Å and 2 Ir at 3.16 Å", "Pd": "6 In at 2.74 Å, 3 Mg at 2.96 Å and 2 Pd at 3.16 Å", "In": "2 Ir at 2.74 Å, 2 Pd at 2.74 Å, 6 Mg (2 at 2.94 and 4 at 3.11 Å) and 2 In at 3.16 Å [anticuboctahedron]"}, "lowest_mixture_of_other_formulas": [{"formula": "MgIrIn", "space_group": "P4_2/mmc", "share_of_atoms": 0.5, "formation_energy_eV_per_atom": -0.412, "structure_is_by_analogy": true}, {"formula": "MgPd2In2", "space_group": "P-3m1", "share_of_atoms": 0.278, "formation_energy_eV_per_atom": -0.617, "structure_is_from": "Alexandria"}, {"formula": "Mg2IrIn", "space_group": "P6_3/mmc", "share_of_atoms": 0.222, "formation_energy_eV_per_atom": -0.379, "structure_is_from": "OQMD"}], "energy_above_that_mixture_meV_per_atom": 79}, "notes_on_the_results": {"notes": ["The formation energy is relative to hcp Mg, fcc Ir, fcc Pd (ferromagnetic in r²SCAN, unlike the real metal; the moments lower that metal by about 10 meV per Pd atom) and tetragonal In.", "No lower state came from starting with parallel or opposed spins."]}, "run_times": {"relaxation_and_ground_state": ["The learned potential PET-MAD, first guess at the structure, which DFT may not use (9 atoms): 18 s on 4 vCPUs (AMD EPYC).", "Our DFT code, r²SCAN single point, 11 runs: from 9 s (9 atoms, 63 k-points, spin-polarised) to 78 s (18 atoms, 150 k-points, spin-polarised, light settings) on 4 vCPUs (AMD EPYC), summing to 4.7 min.", "Our DFT code, r²SCAN single point (18 atoms, 198 k-points, spin-polarised, light settings): 32 s on 16 vCPUs (AMD EPYC).", "Our DFT code, r²SCAN relaxation (9 atoms, 275 k-points, 6 steps): 19 s on 4 vCPUs (AMD EPYC).", "Our DFT code, r²SCAN relaxation (9 atoms, 784 k-points, 5 steps): 9 s on 16 vCPUs (AMD EPYC).", "Our DFT code, r²SCAN single point with band energies (9 atoms, 325 k-points, bands at 152 k-points): 15 s on 16 vCPUs (AMD EPYC).", "Our DFT code, r²SCAN single point with density of states (9 atoms, 144 k-points, 1,152-point k-mesh for the density of states): 19 s on 4 vCPUs (AMD EPYC).", "Our DFT code, r²SCAN+SOC single point with density of states (9 atoms, 144 k-points, 1,152-point k-mesh for the density of states): 25 s on 16 vCPUs (AMD EPYC).", "Together these used 44 vCPU-minutes."]}}